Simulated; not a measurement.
{"fragment": "SiH3SiHSiH3", "formula": "Si3H7", "face": "hexagonal MoSi₂(10-11)", "about": "Part of a network of reactions for the thermal atomic layer deposition of MoSi2 on itself. The slab was cut from the crystal at rev-vdW-DF2's lattice (a = 4.612, c = 6.600 Å), and is 6.8 Å thick, with its lowest 45% of atoms held and Si outermost. In rev-vdW-DF2 it had the lowest surface energy, by only 0.7%, of 24 endings of 6 low-index faces that aren't polar, each in its smallest cell, at chemical potentials midway between those of the film's equilibria with its two neighbouring solids. In rev-vdW-DF2's tests of this slab with Cl, CO and an adatom, a finer k-mesh than the energies' moved an energy of adsorption by up to 0.02 eV (1.5%), a wider cell (where the site was the same) by 0.02 eV (1.3%), and more held layers by 0.03 eV (2.0%), where the percentages are of those energies' mean size. The solid MoSi2 of a cycle's reactions is the usual form, against which this one's static energy is +0.028 eV an atom in rev-vdW-DF2. The film is taken to be this form of the crystal, though it may grow in another, or be amorphous.", "method": "Plane-wave PAW DFT. rev-vdW-DF2 made the structures and vibrations, from starts that learned potentials proposed, and r²SCAN+rVV10, optB88-vdW and RPBE are single points on those structures. optB88-vdW is close kin to rev-vdW-DF2, so their agreement shows little, and RPBE has no dispersion, so it binds large fragments too weakly. A star marks what is adsorbed. Each fragment is alone in its cell on a clean face, where a film that grows is crowded and rough. Energies are electronic, with no zero-point energy unless they say so. The slab is Mo18Si42, with its lowest 27 atoms held, in a cell of 1.07 nm² by 25 Å, with a dipole correction. Its k-mesh is 2×2 shifted for structures and 3×3 for energies, which are extrapolated from a Gaussian smearing of 0.2 eV. Each energy had a search for lower electronic states. rev-vdW-DF2's also tested for a magnet, and the other methods have spin only where it found one. Free molecules and solids were relaxed in rev-vdW-DF2 too, in cells and meshes of their own, and each method has one cutoff for them and the slab. Atoms count as bonded within 1.22 times the sum of their covalent radii plus 0.1 Å, and hollows of different stacking aren't told apart. Wavenumbers are with the slab held still, so by the reduced mass the stretch of a bond to one of its atoms is too low, by up to about half where that atom is much the lighter.", "search": "The learned potential PET-MAD relaxed 112 starts, which were made by docking it at random sites. It then tried 64 changes to the lowest. Another learned potential relaxed 144 more starts. DFT relaxed 5 of the proposed structures.", "known_errors": ["Against 9 binding energies of H, O and small molecules on Ru, Rh and Ir, derived from measurements, the mean absolute error was 0.33 eV (29% of the mean size) in rev-vdW-DF2, 0.49 (43%) in r²SCAN+rVV10, 0.33 (29%) in optB88-vdW and 0.29 (25%) in RPBE. In rev-vdW-DF2, all of them were too strong. RPBE's error is mostly that of NH₃ and two alkanes, which it binds too weakly or not at all. In rev-vdW-DF2, 7 differences between them of over 0.2 eV (0.61 on average) were 25% off, and 100% had the right sign. So rev-vdW-DF2 missed our pass mark (0.2 eV and 25%, with differences under 50% off and 85% right in sign). Trends between faces are barely tested. No measured case had a halogen, a precursor or a large ligand, or was on Mo or a compound.", "A random 75 early fragments were searched again, about three times as hard and from another seed. In rev-vdW-DF2 that found a state over 0.1 eV lower (3% of a mean formation energy) in 6 of them, by at most 0.8 eV. The larger ones among them had had about 50 to 65 starts on PET-MAD, where later ones have 112."], "first_starts_that_became_something_else_on_PET-MAD": {"SiH3SiSiH3* + H*": 15, "SiH3SiHSiH2* + H*": 6, "SiH3SiH* + SiH2* + H*": 3, "SiH2SiHSiH* + 3 H*": 1, "others": 1}, "formation_energy_eV": {"reaction": "3 SiH4(g) → SiH3SiHSiH3* + 2.5 H2(g)", "rev-vdW-DF2": -1.08, "r²SCAN+rVV10": -1.14, "optB88-vdW": -1.0, "RPBE": 0.0, "range": "1.14 eV, 142% of their mean size (0.14 eV without RPBE)", "signs": "too near zero to tell"}, "in_rev-vdW-DF2": {"bonded": "Si to 1 Mo and 1 Si; H to 1 Mo", "bonds_to_the_slab_Å": {"Si5–Si(s)": [2.33], "Si5–Mo(s)": [2.82], "H6–Mo(s)": [1.88]}, "own_bonds_Å": {"Si1–H2": 1.5, "Si1–H3": 1.5, "Si1–H4": 1.5, "Si1–Si5": 2.36, "Si5–H6": 1.63, "Si5–Si7": 2.35, "Si7–H8": 1.5, "Si7–H9": 1.49, "Si7–H10": 1.5}, "bader_charge_e": -0.14, "bader_charges_e": {"Si1": 1.96, "Si5": 0.36, "Si7": 1.99}, "work_function_eV": {"clean": 5.07, "with_it": 4.78}, "d_band_centre_of_the_bonded_atoms_when_clean_eV": -0.1, "largest_move_of_a_slab_atom_Å": 0.66, "wavenumbers_cm-1": "50 54 65 101 117 126 142 147 257 270 402 419 474 495 500 520 817 842 887 901 903 905 1214 1402 2107 2129 2132 2141 2145 2152", "structure_Å": "Si1 0.00 0.00 2.62; H2 -0.54 -1.33 2.19; H3 -0.34 0.19 4.07; H4 1.49 -0.01 2.47; Si5 -0.96 1.78 1.42; H6 0.34 2.44 0.69; Si7 -1.55 3.43 2.99; H8 -2.43 2.78 4.02; H9 -2.28 4.58 2.39; H10 -0.31 3.93 3.67; Mo(s) -0.07 2.59 -1.13; Si(s) -2.78 1.04 0.15"}, "doubts": ["Some of these results are doubtful; see the notes after them."], "notes_on_the_results": {"doubts": ["In DFT 4 of its 5 starts didn't stay whole, and the lowest of those became SiH3Si* + SiH3* + H*, so this minimum may be a high and short-lived one, whose energy is no guide to how strongly the face binds it."]}, "run_times": ["a search for a fragment's poses with the learned potential PET-MAD (70 atoms): 555 s on 16 vCPUs (AMD EPYC).", "relaxations with a learned potential, and not DFT (70 atoms): 20 s on one shared H100.", "rev-vdW-DF2 relaxation of a slab, 6 runs (60 to 70 atoms): 35 to 449 s each on 16 vCPUs (AMD EPYC, Intel Xeon).", "rev-vdW-DF2 single point on a slab, with a search for lower electronic states, 3 runs (60 to 70 atoms): 21 to 300 s each on 16 vCPUs (AMD EPYC, Intel Xeon).", "r²SCAN+rVV10 single point on a slab, with a search for lower electronic states, 2 runs (60 to 70 atoms): 94 to 138 s each on 16 vCPUs (Intel Xeon).", "optB88-vdW single point on a slab, with a search for lower electronic states, 2 runs (60 to 70 atoms): 38 to 45 s each on 16 vCPUs (AMD EPYC, Intel Xeon).", "RPBE single point on a slab, with a search for lower electronic states, 2 runs (60 to 70 atoms): 20 to 33 s each on 16 vCPUs (AMD EPYC, Intel Xeon).", "rev-vdW-DF2 force constants of an adsorbate by finite differences in the DFT code, 2 runs (70 atoms): 503 to 751 s each on 16 vCPUs (AMD EPYC, Intel Xeon)."]}